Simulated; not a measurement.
{"formula": "EuZrSe3", "space_group": "Pnma", "property": "relaxed structure and formation energy", "method": {"name": "r²SCAN", "program": "dft", "known_error": "On compounds other than oxides and halides in our tests, it missed measured formation enthalpies by 0.06 eV per atom and volumes by 1.6% on average. Its competing phases and elements may have used any of our builds. Put on one zero, their energies agreed within 0.13 meV per atom in nine of ten, but about one magnetic run in fifty ended in another state."}, "notes": ["A learned potential took the relaxation's first steps, and DFT finished it. No distortion of lower symmetry was looked for, except any that an order of spins or orbitals brings, so the crystal may be unstable against one.", "The hull is built from a list of measured and predicted phases of these elements, in the same method. Most of those were relaxed by a learned potential and then loosely by DFT, which in a few left the potential's cell as it was.", "In our tests the cohesive energies of 22 transition metals missed by 0.4 eV per atom on average, and a compound carries its elements' errors in proportion.", "A label such as Se1 counts that element's sites, in the structure's order.", "Our list of phases has no other structure of this formula, so none was compared.", "r²SCAN can make the volume of a compound of divalent Eu 5% too small.", "r²SCAN can choose the wrong magnetic order in a metal."], "caution": "Some of these results are doubtful; see the notes after them.", "structure": {"cell": {"a": 8.949, "b": 3.961, "c": 14.302}, "sites": [["Eu", "4c", 0.0581, 0.25, 0.179], ["Zr", "4c", 0.3264, 0.25, 0.946], ["Se", "4c", 0.2057, 0.25, 0.7807], ["Se", "4c", 0.3427, 0.25, 0.5188], ["Se", "4c", 0.4861, 0.25, 0.1092]], "relaxed_in": "r²SCAN", "before_relaxation": {"source": "a measured one from the Crystallography Open Database", "space_group": "Pnma", "cell": {"a": 8.849, "b": 3.937, "c": 14.348}, "sites": [["Eu", "4c", 0.0629, 0.25, 0.1779], ["Zr", "4c", 0.3293, 0.25, 0.9428], ["Se", "4c", 0.2073, 0.25, 0.7808], ["Se", "4c", 0.3412, 0.25, 0.5139], ["Se", "4c", 0.4798, 0.25, 0.1089]]}}, "values": {"formation_energy_eV_per_atom": -1.871, "energy_above_hull_meV_per_atom": 8, "cohesive_energy_eV_per_atom": 4.96, "band_gap_eV": 0.0, "states_at_fermi_level_per_eV_per_atom": 0.43, "unenhanced_sommerfeld_coefficient_mJ_per_K2_per_mol_of_atoms": 1.01, "density_g_per_cm3": 6.29, "volume_Å3_per_atom": 25.35, "magnetic_order": "antiferromagnetic", "kind_of_order_is_decided_in_this_method": false, "net_moment_μB_per_formula_unit": 0.0, "dimensions_of_bonding": 3, "is_polar": false, "nearest_neighbours_Å": {"Zr–Se": 2.6, "Eu–Se": 3.1}, "neighbours": {"Eu": "9 Se (8 at 3.10 to 3.42 and 1 at 3.96 Å) and 2 Eu at 3.96 Å", "Zr": "6 Se at 2.60 to 2.74 Å [ZrSe₆ octahedron, angles 86 to 97°]", "Se1": "1 Zr at 2.60 Å and 4 Eu (2 at 3.13 and 2 at 3.24 Å)", "Se2": "2 Zr at 2.70 Å (94° apart) and 3 Eu (2 at 3.16 and 1 at 3.42 Å)", "Se3": "3 Zr (2 at 2.71 and 1 at 2.74 Å) and 2 Eu at 3.10 and 3.96 Å"}, "shortest_distances_of_other_pairs_Å": {"Zr–Zr": 3.96}, "lowest_mixture_of_other_formulas": [{"formula": "ZrSe2", "space_group": "P-3m1", "share_of_atoms": 0.6, "formation_energy_eV_per_atom": -1.577, "structure_is_from": "the Materials Project"}, {"formula": "EuSe", "space_group": "Fm-3m", "share_of_atoms": 0.4, "formation_energy_eV_per_atom": -2.331, "structure_is_from": "the Materials Project"}], "energy_above_that_mixture_meV_per_atom": 8}, "measured": ["Measured at an unlisted temperature: a = 8.849 Å, b = 3.937 Å and c = 14.348 Å (Mar and Ibers, Acta Crystallographica C, 1992; COD 2000864). The relaxed volume is 1.4% larger. In the measured cell, the relaxed fractional coordinates put every atom within 0.08 Å of its measured place.", "Measured: volume 24.99 Å³/atom (diffraction)."], "notes_on_the_results": {"notes": ["The states at the Fermi level are averaged over about 0.1 eV. Its bands overlap so little that this average may be what gives it most of them, so they and the Sommerfeld coefficient are only rough.", "Through its 9 Se, Eu shares faces with 4 Eu and 1 Zr, edges with 2 Eu and 4 Zr, and corners with 4 Eu and 5 Zr. Through its 6 Se, Zr shares a face with 1 Eu, edges with 4 Eu and 4 Zr, and corners with 5 Eu.", "The formation energy is relative to distorted bcc Eu (antiferromagnetic in r²SCAN), ω-Zr (lower in r²SCAN than its usual form) and trigonal Se.", "The relaxed crystal is itself among the listed phases, one from the Materials Project, and the Materials Project or the COD lists a sample in its space group.", "The magnetic order is undecided, since the lowest states are too close to rank with confidence.", "Any gap is under 0.05 eV, as the valence and conduction bands touch or nearly do. They are at most 0.03 eV apart. r²SCAN puts europium's filled 4f states too high, which often closes a gap. In that functional the crystal's electrons nearly fill whole bands, so the real one may well be a semiconductor."]}, "run_times": {"relaxation_and_ground_state": ["r²SCAN single point (20 atoms, 20 k-points, spin-polarised): 34 s on 4 vCPUs (AMD EPYC).", "r²SCAN single point, 18 runs (spin-polarised): from 17 s (20 atoms, 96 k-points, light settings) to 1.8 min (40 atoms, 75 k-points, light settings) on 16 vCPUs, summing to 15 min.", "r²SCAN relaxation (20 atoms, 84 k-points, spin-polarised, 6 steps): 60 s on 16 vCPUs (AMD EPYC).", "r²SCAN single point with band energies (20 atoms, 168 k-points, bands at 108 k-points, spin-polarised): 2.8 min on 16 vCPUs (AMD EPYC).", "Together these used 5.0 vCPU-hours."]}}